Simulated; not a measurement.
{"material": "amorphous SiO₂/largely crystalline HfO₂ with an oxide layer of 75% Ti and 25% Eu", "family": "dipole layers between amorphous silica and largely crystalline hafnia", "design": {"dopant": "Eu", "codopant": "Ti", "share": 75}, "added_cations_1e14_per_cm2": {"Eu": 1.81, "Ti": 5.44}, "method": "Learned potentials made this structure. NEP89 quenched the two films, and PET-MAD relaxed them, and then, with every mass set to 25 u, melted the middle of the stack at 5000 K, held it at 3200 K for 4.5 ps, cooled it to 1400 K in 9 ps and then to 100 K, and relaxed it. r²SCAN in VASP at 420 eV (PAW, Γ point, dipole correction) then relaxed it for up to 12 steps, towards 0.12 eV/Å. Atoms tagged 0 stayed where the potentials put them, and those tagged 2 moved as one body. A threshold shift is the vacuum step of a blank, which is the same stack with a layer of HfO₂, less this stack's. The learned potential is poor for open 4f shells, so it melted Y in place of Eu, and only the DFT relaxation tells the two apart. There Eu is trivalent, with its 4f electrons held in the core, so their levels are left out of the gap. Our DFT code has no PAW file of Eu, Gd or Yb with 4f in the core, so VASP calculated these cells. The undoped ones are our DFT code's.", "check_against_measurements": "This method missed its check: for six elements, differences between mean shifts were 0.32 V off, where 0.25 was allowed and predicting no change gives 0.44. That supports a large change's direction, and not its size. The other quantities are unchecked. No measured shift was compared for Eu. Measured with Ti alone, in other stacks: about +0.25 V for 1 nm of its oxide (Maeng et al., Applied Physics Letters 96, 082905, 2010).", "limits": "There is no silicon channel, gate metal or fixed charge, and the layer was put at the interface by hand. The potentials have no explicit long-range electrostatics. PET-MAD's energies favour large dipoles more than r²SCAN's do, so it probably exaggerates differences between layers. The slab's free faces can set its gap. The melt's height is fixed by an assumed volume for each oxide, which the added thickness mostly repeats.", "note": "This is one small glass. Its step scatters from glass to glass by 0.6 to 1.2 V, depending on the layer, so only the mean of many is a prediction. A state's shares are of its weight inside VASP's PAW spheres, and another division would give other shares.", "zero_of_the_shifts": "The blank only adds HfO₂ to HfO₂, which should shift nothing, yet its vacuum step lies 0.26 ± 0.05 V from that of the stack with no layer, for an unknown cause. So the zero of these shifts is unsure by about that much, and those from the blank were mostly more negative than the measured ones. This layer's mean shift is negative from the blank and positive from the stack with no layer, so the calculation doesn't show which way it moves a threshold.", "threshold_shift_of_all_cells_V": {"mean": -0.197, "standard_error": 0.057, "cells": 125, "mean_from_the_stack_with_no_layer": 0.061}, "r2SCAN": {"vacuum_step_hafnia_less_silica_eV": -0.553, "slab_gap_eV": 3.13, "highest_filled_state_shares": {"O": 0.93, "Si": 0.0, "Hf": 0.05, "Ti": 0.02, "Eu": 0.0}, "lowest_empty_state_shares": {"O": 0.09, "Si": 0.02, "Hf": 0.01, "Ti": 0.88, "Eu": 0.01}, "threshold_shift_V": -1.07, "largest_force_left_eV_per_angstrom": 0.118, "dopants": {"Eu": {"effective_coordination_number": 5.12, "oxygen_bond_angstrom": 2.345, "share_of_its_oxygens_on_Si": 0.55, "share_of_its_oxygens_on_Hf": 0.27}, "Ti": {"effective_coordination_number": 4.2, "oxygen_bond_angstrom": 1.865, "share_of_its_oxygens_on_Si": 0.26, "share_of_its_oxygens_on_Hf": 0.61}}, "Si_O_Si_bridges": 42, "oxygens_on_one_Si": 11, "O_O_bonds": 0}, "structure_from_the_learned_potentials": {"cell_angstrom": [10.5, 10.5, 29.0], "elements": "O Si O Si O O O Si Si Si Si O O O O O O O Si O O O O O O O O Si Si O O O Si Si Si Si O O O O O Si O Si Si O O Si O O O Si Si Si O O Si O O O O O O O O O O Si Si O O Si O O O O Hf O Hf O Hf O O O O O O O Hf O O O O Hf O Hf Hf Hf Hf Hf O O O O O O O O Hf Hf O O O O O O O O Hf Hf O O Hf O Hf O O Hf O Hf O Hf O O Hf O Hf O Hf Hf O Hf O O O Ti O O O Eu O O O O O O O O Ti Ti Ti Ti O O Eu Ti O", "tags": "11100011011101111000110011011101001011001111000111100000000100000100000112211211111112122112122122112222121111211122211212222222211211212212112211111111111111111111111", "positions_angstrom": [[5.909, 3.846, 11.91], [1.124, 2.412, 13.703], [8.625, 4.051, 11.512], [8.991, 2.382, 6.354], [5.299, 9.043, 7.253], [9.316, 6.219, 5.268], [1.766, 3.18, 14.95], [9.865, 10.283, 10.678], [4.609, 7.704, 7.836], [1.805, 4.387, 11.471], [7.496, 10.077, 12.65], [1.466, 8.873, 12.92], [9.418, 9.768, 7.615], [0.854, 0.294, 11.14], [7.151, 5.167, 9.727], [5.722, 6.538, 11.459], [4.18, 5.401, 9.53], [3.86, 3.095, 8.141], [1.38, 1.75, 6.713], [6.755, 5.609, 5.26], [1.286, 3.073, 12.218], [4.759, 7.875, 9.406], [10.026, 8.776, 5.267], [5.055, 3.831, 6.002], [6.481, 0.499, 11.844], [9.01, 0.83, 9.749], [8.08, 2.36, 7.708], [4.43, 6.722, 10.48], [9.51, 5.423, 11.332], [7.468, 7.584, 18.773], [10.437, 7.407, 7.466], [8.976, 9.948, 11.96], [5.292, 5.45, 5.934], [2.692, 6.386, 6.285], [3.014, 1.38, 9.216], [8.342, 5.941, 8.894], [6.961, 2.521, 9.98], [9.692, 5.685, 9.725], [0.071, 2.704, 6.626], [8.96, 0.892, 5.649], [3.339, 1.924, 10.615], [1.862, 10.383, 12.367], [0.558, 5.427, 11.801], [7.015, 6.993, 12.396], [9.948, 10.167, 6.117], [8.339, 5.241, 7.453], [8.464, 3.611, 5.435], [7.691, 1.447, 9.011], [1.605, 4.49, 18.846], [8.522, 6.605, 11.922], [6.894, 8.552, 12.68], [4.161, 2.634, 6.619], [5.199, 0.071, 7.768], [8.218, 5.172, 5.834], [0.951, 0.298, 6.115], [2.693, 2.35, 5.947], [10.4, 7.28, 5.835], [2.547, 5.174, 7.378], [3.906, 0.121, 8.746], [10.209, 8.906, 9.854], [8.208, 7.57, 8.734], [5.4, 6.366, 7.301], [3.919, 6.022, 5.251], [6.625, 0.3, 8.476], [1.715, 1.569, 8.276], [1.998, 1.032, 13.477], [4.995, 1.237, 6.642], [9.597, 8.398, 8.465], [3.162, 4.442, 8.706], [3.12, 7.67, 7.179], [1.366, 6.71, 5.433], [7.126, 3.911, 10.824], [4.6, 4.092, 14.478], [1.769, 9.705, 23.745], [1.77, 6.207, 23.749], [10.236, 7.944, 17.942], [10.09, 4.273, 19.518], [1.767, 2.705, 23.745], [4.59, 1.048, 19.124], [10.362, 6.278, 20.029], [1.426, 0.882, 19.565], [3.012, 10.116, 19.375], [8.507, 3.097, 19.143], [5.181, 6.224, 20.109], [7.309, 5.122, 17.185], [4.174, 4.458, 21.736], [2.02, 8.282, 17.066], [9.424, 4.463, 21.734], [2.92, 7.956, 23.321], [5.374, 9.719, 20.093], [7.609, 7.856, 16.082], [9.427, 7.955, 21.736], [5.375, 6.315, 16.172], [2.916, 0.956, 23.318], [6.695, 0.958, 21.932], [3.669, 7.432, 16.007], [0.334, 9.705, 22.216], [5.585, 6.207, 22.22], [9.257, 8.224, 19.657], [7.232, 9.381, 17.575], [9.421, 0.962, 21.733], [1.449, 4.458, 21.931], [9.46, 9.709, 23.684], [9.458, 2.71, 23.685], [0.31, 10.038, 15.278], [9.462, 6.207, 23.691], [6.522, 0.834, 18.257], [5.816, 2.401, 20.133], [9.185, 0.832, 15.215], [7.634, 1.438, 19.768], [6.699, 4.459, 21.93], [2.513, 5.813, 16.51], [8.239, 9.962, 19.517], [0.332, 9.7, 20.144], [4.17, 0.957, 21.735], [7.021, 6.207, 23.748], [4.211, 9.708, 23.693], [3.788, 6.756, 13.975], [1.233, 6.457, 17.986], [8.166, 0.958, 23.317], [0.888, 0.597, 17.735], [4.211, 6.205, 23.689], [8.17, 7.956, 23.32], [1.454, 7.957, 21.929], [2.917, 4.455, 23.319], [7.018, 2.709, 23.747], [6.701, 7.956, 21.931], [5.581, 2.708, 22.219], [7.02, 9.706, 23.746], [3.397, 4.54, 19.71], [4.534, 4.538, 18.142], [5.582, 9.706, 22.22], [8.71, 5.224, 15.102], [0.391, 2.553, 20.17], [0.331, 2.708, 22.216], [4.7, 7.853, 17.936], [8.168, 4.458, 23.319], [1.445, 0.956, 21.929], [5.92, 6.181, 18.226], [0.333, 6.208, 22.22], [3.081, 2.395, 19.603], [3.872, 8.303, 19.687], [4.176, 7.963, 21.738], [4.208, 2.707, 23.688], [8.699, 2.453, 16.268], [7.193, 6.288, 15.518], [4.784, 1.319, 14.401], [10.098, 1.991, 13.897], [3.255, 4.753, 12.102], [4.82, 1.671, 12.29], [10.101, 5.023, 17.605], [1.991, 4.177, 9.816], [6.534, 6.134, 13.692], [3.467, 10.046, 12.086], [3.538, 9.144, 14.829], [3.935, 1.381, 17.136], [7.736, 0.098, 14.15], [3.261, 7.312, 11.396], [0.445, 9.519, 16.929], [4.72, 5.181, 13.185], [3.175, 8.322, 12.971], [8.798, 4.211, 16.55], [8.932, 10.112, 16.929], [5.724, 9.812, 16.322], [3.366, 3.651, 16.235], [4.358, 0.22, 15.666], [2.632, 6.665, 19.478]]}, "structure_after_r2SCAN": {"cell_angstrom": [10.5, 10.5, 29.0], "elements": "O Si O Si O O O Si Si Si Si O O O O O O O Si O O O O O O O O Si Si O O O Si Si Si Si O O O O O Si O Si Si O O Si O O O Si Si Si O O Si O O O O O O O O O O Si Si O O Si O O O O Hf O Hf O Hf O O O O O O O Hf O O O O Hf O Hf Hf Hf Hf Hf O O O O O O O O Hf Hf O O O O O O O O Hf Hf O O Hf O Hf O O Hf O Hf O Hf O O Hf O Hf O Hf Hf O Hf O O O Ti O O O Eu O O O O O O O O Ti Ti Ti Ti O O Eu Ti O", "tags": "11100011011101111000110011011101001011001111000111100000000100000100000112211211111112122112122122112222121111211122211212222222211211212212112211111111111111111111111", "positions_angstrom": [[5.913, 3.833, 11.821], [1.204, 2.178, 13.662], [8.643, 3.998, 11.474], [8.991, 2.382, 6.354], [5.299, 9.043, 7.253], [9.316, 6.219, 5.268], [1.904, 2.92, 14.887], [9.863, 10.237, 10.681], [4.609, 7.704, 7.836], [1.761, 4.237, 11.464], [7.49, 9.988, 12.722], [1.447, 8.76, 12.917], [9.418, 9.768, 7.615], [0.884, 0.18, 11.125], [7.162, 5.136, 9.704], [5.733, 6.496, 11.435], [4.197, 5.365, 9.523], [3.86, 3.095, 8.141], [1.38, 1.75, 6.713], [6.755, 5.609, 5.26], [1.14, 2.964, 12.225], [4.706, 7.856, 9.416], [10.026, 8.776, 5.267], [5.055, 3.831, 6.002], [6.448, 0.526, 12.12], [9.047, 0.795, 9.723], [8.08, 2.36, 7.708], [4.427, 6.679, 10.481], [9.526, 5.375, 11.329], [7.524, 6.959, 18.788], [10.437, 7.407, 7.466], [8.915, 9.904, 11.911], [5.292, 5.45, 5.934], [2.692, 6.386, 6.285], [3.0, 1.361, 9.244], [8.342, 5.941, 8.894], [6.998, 2.462, 9.986], [9.694, 5.685, 9.726], [0.071, 2.704, 6.626], [8.96, 0.892, 5.649], [3.312, 1.824, 10.674], [1.947, 10.2, 12.281], [0.574, 5.346, 11.791], [7.012, 6.912, 12.408], [9.948, 10.167, 6.117], [8.339, 5.241, 7.453], [8.464, 3.611, 5.435], [7.719, 1.417, 9.0], [1.62, 3.871, 18.867], [8.529, 6.537, 11.944], [6.869, 8.47, 12.662], [4.161, 2.634, 6.619], [5.199, 0.071, 7.768], [8.218, 5.172, 5.834], [0.951, 0.298, 6.115], [2.693, 2.35, 5.947], [10.4, 7.28, 5.835], [2.547, 5.174, 7.378], [3.906, 0.121, 8.746], [10.219, 8.865, 9.853], [8.208, 7.57, 8.734], [5.4, 6.366, 7.301], [3.919, 6.022, 5.251], [6.625, 0.3, 8.476], [1.715, 1.569, 8.276], [2.25, 0.949, 13.258], [4.995, 1.237, 6.642], [9.597, 8.398, 8.465], [3.162, 4.442, 8.706], [3.12, 7.67, 7.179], [1.366, 6.71, 5.433], [7.151, 3.866, 10.78], [4.765, 3.653, 14.179], [1.782, 9.055, 23.745], [1.784, 5.557, 23.749], [10.311, 7.3, 17.971], [10.126, 3.629, 19.534], [1.781, 2.054, 23.745], [4.635, 0.392, 19.248], [10.395, 5.633, 20.053], [1.472, 0.232, 19.617], [3.054, 9.461, 19.438], [8.55, 2.436, 19.219], [5.241, 5.632, 20.102], [7.285, 4.475, 17.176], [4.188, 3.807, 21.736], [2.087, 7.696, 17.095], [9.437, 3.813, 21.734], [2.933, 7.306, 23.321], [5.419, 9.051, 20.122], [7.556, 7.205, 16.172], [9.441, 7.305, 21.736], [5.324, 5.608, 16.137], [2.93, 0.305, 23.318], [6.708, 0.308, 21.932], [3.691, 6.875, 16.028], [0.347, 9.055, 22.216], [5.598, 5.557, 22.22], [9.304, 7.562, 19.665], [7.301, 8.796, 17.603], [9.434, 0.312, 21.733], [1.462, 3.807, 21.931], [9.474, 9.059, 23.684], [9.472, 2.059, 23.685], [0.478, 9.496, 15.32], [9.475, 5.557, 23.691], [6.542, 0.177, 18.339], [5.868, 1.763, 20.172], [9.397, 0.317, 15.291], [7.688, 0.78, 19.824], [6.712, 3.808, 21.93], [2.59, 5.269, 16.515], [8.334, 9.334, 19.47], [0.371, 9.056, 20.166], [4.184, 0.306, 21.735], [7.035, 5.556, 23.748], [4.225, 9.058, 23.693], [3.784, 6.422, 13.968], [1.293, 5.813, 17.993], [8.179, 0.307, 23.317], [0.914, -0.014, 17.795], [4.225, 5.554, 23.689], [8.184, 7.306, 23.32], [1.467, 7.306, 21.929], [2.93, 3.804, 23.319], [7.031, 2.059, 23.746], [6.715, 7.305, 21.931], [5.594, 2.058, 22.219], [7.033, 9.055, 23.746], [3.411, 3.86, 19.71], [4.573, 3.93, 18.165], [5.595, 9.056, 22.22], [8.66, 4.634, 15.047], [0.441, 1.911, 20.178], [0.345, 2.057, 22.216], [4.76, 7.254, 17.909], [8.182, 3.807, 23.319], [1.459, 0.306, 21.929], [5.942, 5.582, 18.221], [0.347, 5.558, 22.22], [3.129, 1.771, 19.67], [3.921, 7.646, 19.698], [4.19, 7.312, 21.738], [4.221, 2.056, 23.688], [8.882, 1.894, 16.357], [7.147, 5.689, 15.471], [4.668, 1.122, 14.74], [10.3, 1.484, 13.956], [3.231, 4.498, 12.082], [4.714, 1.694, 12.564], [10.109, 4.448, 17.635], [1.986, 4.102, 9.799], [6.538, 5.97, 13.649], [3.525, 9.726, 12.076], [3.533, 8.717, 14.904], [3.972, 0.712, 17.3], [7.87, -0.213, 14.252], [3.226, 7.089, 11.439], [0.525, 8.9, 16.968], [4.743, 4.979, 13.058], [3.137, 8.092, 13.05], [8.828, 3.67, 16.55], [8.984, 9.475, 16.868], [5.845, 9.284, 16.289], [3.706, 3.058, 16.091], [4.423, -0.286, 15.799], [2.687, 6.036, 19.464]]}, "run_times": ["melt and quench of 2 cells with the learned potential PET-MAD, 64 runs (167 atoms): 2,162 to 5,588 s each on 4 vCPUs (AMD EPYC, Intel Xeon).", "r²SCAN relaxation in VASP, 128 runs (167 atoms): 905 to 18,581 s each on 16 vCPUs (AMD EPYC, Intel Xeon).", "HSE06 single point in VASP, 4 runs (167 atoms): 1,545 to 2,309 s each on 16 vCPUs (AMD EPYC)."]}